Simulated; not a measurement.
{"material": "amorphous SiO₂/largely crystalline HfO₂ with an oxide layer of 50% Mg and 50% Th", "family": "dipole layers between amorphous silica and largely crystalline hafnia", "design": {"dopant": "Th", "codopant": "Mg", "share": 50}, "added_cations_1e14_per_cm2": {"Mg": 3.63, "Th": 3.63}, "method": "Learned potentials made this structure. NEP89 quenched the two films, and PET-MAD relaxed them, and then, with every mass set to 25 u, melted the middle of the stack at 5000 K, held it at 3200 K for 4.5 ps, cooled it to 1400 K in 9 ps and then to 100 K, and relaxed it. r²SCAN at 500 eV (PAW, Γ point, dipole correction) then relaxed it for up to 12 steps, towards 0.12 eV/Å. Atoms tagged 0 stayed where the potentials put them, and those tagged 2 moved as one body. The undoped stacks' and crystalline oxides' values were calculated beforehand in the DFT code, with the same PAW files. A threshold shift is the vacuum step of a blank, which is the same stack with a layer of HfO₂, less this stack's.", "check_against_measurements": "This method missed its check: for six elements, differences between mean shifts were 0.32 V off, where 0.25 was allowed and predicting no change gives 0.44. That supports a large change's direction, and not its size. The other quantities are unchecked. No measured shift was compared for Th.", "limits": "There is no silicon channel, gate metal or fixed charge, and the layer was put at the interface by hand. The potentials have no explicit long-range electrostatics. PET-MAD's energies favour large dipoles more than r²SCAN's do, so it probably exaggerates differences between layers. The slab's free faces can set its gap. The melt's height is fixed by an assumed volume for each oxide, which the added thickness mostly repeats.", "note": "This is one small glass. Its step scatters from glass to glass by 0.6 to 1.2 V, depending on the layer, so only the mean of many is a prediction. A state's shares are as the DFT code divides it among the atoms, and another division would give other shares.", "zero_of_the_shifts": "The blank only adds HfO₂ to HfO₂, which should shift nothing, yet its vacuum step lies 0.26 ± 0.05 V from that of the stack with no layer, for an unknown cause. So the zero of these shifts is unsure by about that much, and those from the blank were mostly more negative than the measured ones.", "threshold_shift_of_all_cells_V": {"mean": -0.279, "standard_error": 0.066, "cells": 128, "mean_from_the_stack_with_no_layer": -0.014}, "r2SCAN": {"vacuum_step_hafnia_less_silica_eV": -1.007, "slab_gap_eV": 4.423, "highest_filled_state_shares": {"Si": 0.0, "O": 0.95, "Hf": 0.05, "Mg": 0.0, "Th": 0.0}, "lowest_empty_state_shares": {"Si": 0.01, "O": 0.42, "Hf": 0.46, "Mg": 0.01, "Th": 0.1}, "threshold_shift_V": -0.609, "largest_force_left_eV_per_angstrom": 0.12, "dopants": {"Mg": {"effective_coordination_number": 4.0, "oxygen_bond_angstrom": 1.974, "share_of_its_oxygens_on_Si": 0.71, "share_of_its_oxygens_on_Hf": 0.35}, "Th": {"effective_coordination_number": 5.32, "oxygen_bond_angstrom": 2.324, "share_of_its_oxygens_on_Si": 0.45, "share_of_its_oxygens_on_Hf": 0.59}}, "Si_O_Si_bridges": 37, "oxygens_on_one_Si": 22, "O_O_bonds": 0}, "structure_from_the_learned_potentials": {"cell_angstrom": [10.5, 10.5, 29.0], "elements": "Si O Si O O O O O O Si O O O O Si Si O Si O Si O O O O Si O Si Si O O Si O O Si Si Si O O O Si O Si O O O Si Si Si Si O O O O O O O O O O O Si Si O O Si O O Si O O O O Hf O O O O O O O O O O O Hf Hf Hf O Hf O O O O O Hf Hf O O Hf O Hf O O O Hf O O O O Hf Hf O O Hf O O O O Hf Hf O O Hf Hf O O Hf O O Hf O O O Hf Hf O O O Hf O Hf O Hf O O Mg O O Th O Th O O Mg O Mg Mg O O O Th O Th O", "tags": "11101010110010101110000110000110000010011010110111100110111000100001110011112122211211121222111221212222121122212221211121121112211112211221222211111111111111111111", "positions_angstrom": [[6.321, 9.546, 11.015], [5.007, 4.941, 15.21], [1.049, 3.349, 15.274], [9.895, 1.526, 6.266], [4.668, 5.866, 12.56], [2.95, 8.216, 5.544], [2.184, 0.231, 14.312], [3.954, 6.67, 8.969], [2.386, 4.598, 11.607], [4.839, 6.159, 14.115], [7.539, 0.433, 5.498], [5.524, 9.154, 5.469], [10.257, 4.603, 11.249], [8.316, 4.594, 7.91], [7.319, 1.82, 13.802], [4.426, 3.384, 8.792], [3.583, 2.468, 12.786], [7.238, 4.516, 9.127], [0.846, 9.341, 12.18], [0.412, 2.685, 6.809], [1.203, 8.597, 7.456], [1.874, 0.763, 8.434], [1.94, 2.366, 6.393], [7.124, 5.754, 10.108], [7.104, 8.272, 13.906], [10.326, 4.081, 6.244], [7.068, 9.426, 5.94], [8.041, 10.284, 8.539], [0.317, 2.795, 8.438], [5.358, 8.391, 10.224], [1.248, 8.354, 10.989], [9.375, 7.399, 7.49], [2.1, 6.208, 7.039], [9.219, 7.242, 5.872], [4.06, 9.236, 6.199], [2.875, 1.327, 7.244], [5.822, 1.246, 14.044], [3.12, 4.274, 8.464], [8.546, 5.795, 5.547], [0.322, 4.382, 18.13], [5.46, 0.277, 11.385], [1.636, 7.568, 6.266], [6.872, 8.589, 12.286], [5.764, 4.244, 8.439], [7.665, 3.173, 9.939], [2.994, 3.101, 11.444], [8.265, 1.59, 6.375], [4.016, 8.282, 9.248], [1.099, 5.397, 10.996], [1.886, 2.288, 10.606], [7.588, 9.959, 10.058], [0.289, 7.352, 5.339], [3.415, 0.221, 6.2], [10.2, 1.114, 10.307], [2.697, 8.63, 10.174], [9.588, 9.929, 8.203], [8.687, 8.095, 14.37], [4.362, 3.094, 10.435], [3.46, 6.95, 14.626], [7.849, 1.303, 7.954], [10.303, 8.498, 8.253], [2.657, 5.803, 8.513], [1.375, 5.837, 9.472], [7.112, 9.356, 7.571], [8.732, 4.411, 6.366], [4.313, 8.902, 7.75], [8.168, 8.371, 5.338], [0.936, 1.653, 9.445], [1.002, 4.427, 14.139], [0.117, 8.21, 9.825], [4.19, 2.051, 7.89], [7.878, 3.098, 5.873], [2.453, 7.926, 16.222], [4.166, 3.231, 19.077], [0.849, 7.118, 15.125], [5.727, 5.219, 17.865], [0.799, 4.334, 23.661], [3.812, 9.435, 16.319], [4.3, 4.334, 23.661], [0.8, 9.583, 23.662], [9.552, 1.924, 21.652], [7.835, 0.951, 19.983], [5.073, 2.833, 16.677], [7.8, 9.582, 23.661], [3.766, 4.287, 17.374], [5.869, 6.786, 19.299], [4.281, 9.693, 18.346], [4.301, 9.582, 23.661], [2.687, 6.996, 19.526], [6.051, 9.9, 21.842], [6.049, 1.927, 21.652], [9.551, 9.899, 21.841], [4.33, 8.256, 19.763], [6.474, 9.294, 14.988], [9.119, 2.058, 16.458], [2.549, 8.432, 23.232], [4.297, 7.142, 23.599], [5.936, 8.234, 17.902], [9.551, 3.183, 23.234], [0.94, 0.867, 20.009], [4.301, 5.767, 22.131], [7.802, 4.333, 23.662], [7.803, 7.141, 23.602], [4.302, 1.893, 23.608], [9.607, 7.068, 19.414], [2.55, 4.652, 21.843], [10.265, 8.86, 19.3], [7.096, 2.81, 12.52], [9.551, 4.647, 21.839], [6.051, 3.182, 23.235], [9.551, 8.432, 23.233], [7.69, 2.775, 15.071], [0.8, 7.141, 23.606], [4.302, 0.52, 22.136], [2.545, 7.178, 21.648], [4.214, 5.768, 19.989], [0.801, 1.892, 23.607], [5.959, 0.285, 17.688], [9.469, 6.857, 15.936], [0.799, 10.141, 18.216], [2.552, 1.93, 21.653], [0.808, 9.361, 16.314], [6.666, 4.252, 16.267], [2.55, 3.184, 23.236], [4.258, 0.688, 19.921], [10.066, 1.177, 17.929], [2.623, 2.012, 19.531], [6.052, 4.65, 21.843], [6.051, 7.175, 21.65], [7.234, 9.43, 16.785], [8.611, 7.97, 17.352], [0.857, 6.19, 20.021], [10.367, 5.964, 17.74], [7.802, 0.517, 22.134], [0.8, 5.769, 22.132], [0.065, 3.735, 16.598], [1.887, 3.904, 18.438], [7.8, 1.891, 23.604], [0.802, 0.52, 22.135], [0.177, 1.965, 14.967], [7.803, 5.766, 22.132], [9.554, 7.175, 21.65], [6.05, 8.432, 23.231], [2.552, 9.904, 21.844], [7.698, 2.984, 17.611], [5.359, 2.043, 11.989], [2.982, 6.291, 17.467], [7.76, 6.327, 19.876], [0.073, 10.14, 14.177], [6.299, 6.908, 14.2], [6.214, 2.096, 19.155], [2.327, 8.613, 18.305], [2.653, 0.749, 17.95], [5.826, 6.542, 11.19], [8.199, 5.42, 15.803], [9.602, 1.889, 19.721], [1.828, 6.108, 13.695], [8.615, 0.942, 13.307], [1.278, 6.85, 11.804], [9.885, 3.736, 19.203], [9.092, 2.71, 11.393], [8.633, 0.186, 15.996], [3.864, 1.195, 15.164], [2.564, 3.133, 15.887]]}, "structure_after_r2SCAN": {"cell_angstrom": [10.5, 10.5, 29.0], "elements": "Si O Si O O O O O O Si O O O O Si Si O Si O Si O O O O Si O Si Si O O Si O O Si Si Si O O O Si O Si O O O Si Si Si Si O O O O O O O O O O O Si Si O O Si O O Si O O O O Hf O O O O O O O O O O O Hf Hf Hf O Hf O O O O O Hf Hf O O Hf O Hf O O O Hf O O O O Hf Hf O O Hf O O O O Hf Hf O O Hf Hf O O Hf O O Hf O O O Hf Hf O O O Hf O Hf O Hf O O Mg O O Th O Th O O Mg O Mg Mg O O O Th O Th O", "tags": "11101010110010101110000110000110000010011010110111100110111000100001110011112122211211121222111221212222121122212221211121121112211112211221222211111111111111111111", "positions_angstrom": [[6.325, 9.606, 10.973], [5.162, 5.352, 15.179], [1.413, 3.858, 15.059], [9.895, 1.526, 6.266], [4.724, 6.174, 12.55], [2.95, 8.216, 5.544], [2.51, 0.353, 14.207], [3.954, 6.67, 8.969], [2.524, 4.67, 11.488], [5.068, 6.54, 14.063], [7.539, 0.433, 5.498], [5.524, 9.154, 5.469], [10.347, 4.76, 11.35], [8.316, 4.594, 7.91], [7.494, 2.134, 13.681], [4.426, 3.384, 8.792], [3.673, 2.584, 12.769], [7.232, 4.492, 9.11], [1.026, 9.507, 12.056], [0.412, 2.685, 6.809], [1.203, 8.597, 7.456], [1.874, 0.763, 8.434], [1.94, 2.366, 6.393], [7.179, 5.718, 10.11], [7.402, 8.444, 13.762], [10.326, 4.081, 6.244], [7.068, 9.426, 5.94], [8.041, 10.284, 8.539], [0.317, 2.795, 8.438], [5.406, 8.42, 10.181], [1.334, 8.46, 10.9], [9.375, 7.399, 7.49], [2.1, 6.208, 7.039], [9.219, 7.242, 5.872], [4.06, 9.236, 6.199], [2.875, 1.327, 7.244], [6.059, 1.471, 14.001], [3.12, 4.274, 8.464], [8.546, 5.795, 5.547], [0.725, 4.881, 17.881], [5.442, 0.318, 11.353], [1.636, 7.568, 6.266], [6.974, 8.672, 12.18], [5.764, 4.244, 8.439], [7.633, 3.112, 9.849], [3.051, 3.149, 11.41], [8.265, 1.59, 6.375], [4.059, 8.278, 9.224], [1.202, 5.497, 11.024], [1.896, 2.324, 10.629], [7.599, 10.023, 10.051], [0.289, 7.352, 5.339], [3.415, 0.221, 6.2], [10.231, 1.112, 10.298], [2.753, 8.723, 10.086], [9.588, 9.929, 8.203], [9.007, 8.338, 14.077], [4.4, 3.069, 10.409], [3.834, 7.519, 14.527], [7.849, 1.303, 7.954], [10.303, 8.498, 8.253], [2.657, 5.803, 8.513], [1.371, 5.873, 9.461], [7.112, 9.356, 7.571], [8.732, 4.411, 6.366], [4.313, 8.902, 7.75], [8.168, 8.371, 5.338], [0.964, 1.661, 9.449], [1.358, 5.077, 14.073], [0.138, 8.246, 9.823], [4.19, 2.051, 7.89], [7.878, 3.098, 5.873], [2.798, 8.518, 16.041], [4.577, 3.786, 18.861], [1.2, 7.815, 14.824], [6.172, 5.73, 17.636], [1.233, 4.924, 23.392], [4.234, 9.921, 16.155], [4.734, 4.925, 23.392], [1.234, 10.174, 23.393], [9.986, 2.515, 21.383], [8.255, 1.512, 19.719], [5.474, 3.287, 16.529], [8.234, 10.172, 23.392], [4.167, 4.818, 17.12], [6.3, 7.291, 19.069], [4.725, 10.202, 18.156], [4.735, 10.173, 23.392], [3.107, 7.528, 19.269], [6.485, 10.49, 21.573], [6.482, 2.517, 21.383], [9.985, 10.49, 21.572], [4.758, 8.773, 19.539], [6.838, 9.51, 14.824], [9.497, 2.527, 16.156], [2.983, 9.023, 22.963], [4.731, 7.733, 23.33], [6.362, 8.735, 17.708], [9.985, 3.773, 22.965], [1.351, 1.448, 19.747], [4.735, 6.358, 21.862], [8.236, 4.924, 23.393], [8.237, 7.731, 23.333], [4.736, 2.483, 23.339], [10.02, 7.567, 19.133], [2.984, 5.242, 21.574], [10.574, 9.39, 19.022], [7.133, 3.051, 12.382], [9.985, 5.237, 21.57], [6.485, 3.773, 22.966], [9.985, 9.022, 22.964], [7.952, 3.172, 14.843], [1.234, 7.731, 23.337], [4.736, 1.111, 21.867], [2.978, 7.769, 21.379], [4.637, 6.303, 19.734], [1.235, 2.482, 23.338], [6.393, 0.762, 17.459], [9.88, 7.23, 15.66], [1.178, 10.684, 18.04], [2.986, 2.52, 21.384], [1.129, 9.89, 16.202], [7.046, 4.716, 16.053], [2.984, 3.775, 22.967], [4.678, 1.234, 19.657], [10.421, 1.69, 17.661], [3.047, 2.573, 19.261], [6.486, 5.24, 21.574], [6.485, 7.766, 21.381], [7.642, 9.867, 16.555], [9.0, 8.364, 17.038], [1.28, 6.742, 19.753], [10.834, 6.459, 17.449], [8.236, 1.108, 21.865], [1.234, 6.36, 21.863], [0.43, 4.173, 16.39], [2.286, 4.414, 18.182], [8.234, 2.481, 23.335], [1.236, 1.11, 21.866], [0.58, 2.474, 14.661], [8.237, 6.357, 21.863], [9.988, 7.766, 21.381], [6.484, 9.023, 22.962], [2.986, 10.494, 21.575], [8.126, 3.5, 17.346], [5.458, 2.101, 11.938], [3.36, 6.841, 17.236], [8.193, 6.831, 19.629], [0.419, 10.436, 14.017], [6.624, 7.061, 14.105], [6.602, 2.62, 18.872], [2.723, 9.186, 18.136], [3.073, 1.311, 17.664], [5.956, 6.646, 11.157], [8.654, 5.756, 15.543], [10.001, 2.454, 19.45], [2.246, 6.686, 13.546], [8.821, 1.322, 13.136], [1.454, 6.99, 11.727], [10.278, 4.307, 18.978], [9.164, 2.852, 11.26], [9.004, 0.63, 15.737], [4.079, 1.581, 15.106], [2.913, 3.608, 15.668]]}, "run_times": ["melt and quench of 2 cells with the learned potential PET-MAD, 64 runs (164 atoms): 2,047 to 6,307 s each on 4 vCPUs (AMD EPYC, Intel Xeon).", "r²SCAN relaxation, 128 runs (164 atoms): 174 to 1,179 s each on 16 vCPUs (AMD EPYC, Intel Xeon).", "HSE06 single point, 4 runs (164 atoms): 700 to 747 s each on 16 vCPUs (AMD EPYC)."]}